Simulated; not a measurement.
{"formula": "Sr2CuAu4Al3", "space_group": "P-4m2", "property": "electric field gradients and quadrupole couplings", "method": {"name": "r²SCAN", "program": "dft", "known_error": "These runs use's own PAW data, which differ from the ground state's."}, "notes": ["The gradients are for atoms at rest. Vzz is the tensor's principal value of largest size. A coupling is the size of eQVzz/h, for the isotope's tabulated quadrupole moment Q (Stone, IAEA, INDC(NDS)-0833, 2021). A site's number counts its element's sites in the structure's order.", "Spin–orbit coupling is left out, which can move the gradients at and beside Au. In our tests it moved some heavy elements' by next to nothing, and Bi's in Bi₂Se₃ by over half.", "At Sr, Cu, Al1 and Al2, a coarser mesh of k-points may change the gradient by up to a quarter, or by 0.04 × 10²¹ V/m² where it is small."], "caution": "Some of these results are doubtful; see the notes after them.", "structure": {"cell": {"a": 4.536, "c": 10.226}, "sites": [["Sr", "2g", 0, 0.5, 0.245], ["Cu", "1a", 0, 0, 0], ["Au", "1c", 0.5, 0.5, 0.5], ["Au", "1d", 0, 0, 0.5], ["Au", "2g", 0, 0.5, 0.8728], ["Al", "1b", 0.5, 0.5, 0], ["Al", "2g", 0, 0.5, 0.623]], "relaxed_in": "r²SCAN", "starting_structure": "a calculated one from the Alexandria database"}, "values": {"sites": {"Sr": {"Vzz_1e21_V_per_m2": -1.21, "asymmetry": 0.53, "isotope": "87Sr", "quadrupole_coupling_size_MHz": 8.89, "highest_NQR_line_MHz": 1.45}, "Cu": {"Vzz_1e21_V_per_m2": 2.56, "asymmetry": 0.0, "isotope": "63Cu", "quadrupole_coupling_size_MHz": 13.6, "highest_NQR_line_MHz": 6.82}, "Au1": {"Vzz_1e21_V_per_m2": 7.56, "asymmetry": 0.0, "Vzz_axis": "along c", "isotope": "197Au", "quadrupole_coupling_size_MHz": 100, "highest_NQR_line_MHz": 50.0}, "Au2": {"Vzz_1e21_V_per_m2": 3.65, "asymmetry": 0.0, "Vzz_axis": "along c", "isotope": "197Au", "quadrupole_coupling_size_MHz": 48.2, "highest_NQR_line_MHz": 24.1}, "Au3": {"Vzz_1e21_V_per_m2": 11.0, "asymmetry": 0.35, "Vzz_axis": "at right angles to c", "isotope": "197Au", "quadrupole_coupling_size_MHz": 145, "highest_NQR_line_MHz": 74.2}, "Al1": {"Vzz_1e21_V_per_m2": -0.42, "asymmetry": 0.0, "isotope": "27Al", "quadrupole_coupling_size_MHz": 1.5, "highest_NQR_line_MHz": 0.45}, "Al2": {"Vzz_1e21_V_per_m2": -0.32, "asymmetry": 0.36, "isotope": "27Al", "quadrupole_coupling_size_MHz": 1.13, "highest_NQR_line_MHz": 0.331}}}, "ground_state": {"method": "r²SCAN", "program": "dft", "energy_above_hull_meV_per_atom": 63, "magnetic_order": "none"}, "notes_on_the_results": {"notes": ["At Au2, a coarser mesh of k-points changes the gradient by 10%.", "By Löwdin's projections in the DFT code, Au1's d orbitals hold 9.61 electrons, and dxy + dx²−y² − (dxz + dyz)/2 − dz² is −0.01, with z along the axis of Vzz; Au2's d orbitals hold 9.61 electrons, and dxy + dx²−y² − (dxz + dyz)/2 − dz² is 0.00, with z along the axis of Vzz; Au3's d orbitals hold 9.62 electrons, and dxy + dx²−y² − (dxz + dyz)/2 − dz² is −0.06, with z along the axis of Vzz. These counts move charge from anions to cations, so they compare only between sites with like neighbours, and to about 0.03 electron. A positive imbalance makes Vzz more positive, but uneven p orbitals, which aren't counted, often outweigh it.", "The gradient at Au1, Au2 and Au3 is less sure than the known error says. Those of linear gold(I) were 11 to 38% too small, and those of square-planar gold(III) up to 1.9 mm/s off, most of all where the measured one is near zero."]}, "run_times": {"this_property": ["r²SCAN single point with electric field gradients (10 atoms, 1,960 k-points): 68 s on 4 vCPUs (Intel Xeon).", "r²SCAN single point with electric field gradients on a coarser k-mesh as a check (10 atoms, 968 k-points): 43 s on 4 vCPUs (Intel Xeon).", "r²SCAN single point (10 atoms, 432 k-points): 47 s on 4 vCPUs (AMD EPYC).", "Together these used 11 vCPU-minutes."]}}